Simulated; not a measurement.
{"formula": "Cs2Au2ZrTe4", "space_group": "C222", "property": "spin–orbit splittings at the band edges", "method": {"name": "r²SCAN with spin–orbit coupling", "program": "dft", "known_error": "In our tests on 11 semiconductors with no atom heavier than tellurium, r²SCAN's split-off energies were typically 5% under the measured ones (in Carrier and Wei, arXiv:cond-mat/0403409), while its gaps are usually too narrow, and its spin splittings have had only one test against measurement (Sakano et al., arXiv:1205.3005)."}, "notes": ["The bands, and so the gap, were made self-consistent with spin–orbit coupling, with no atom moved.", "Coordinates of k are in the reciprocal axes of the conventional cell.", "The remaining notes are on the crystal's structure and ground state.", "The gap in r²SCAN+rVV10 is typically 20 to 30% too narrow, by our tests."], "values": {"r²SCAN_gap_without_the_coupling_eV": 1.5, "r²SCAN_gap_with_the_coupling_eV": 1.5, "valence_top_at": "near k = (0, 0, 0.46)", "conduction_bottom_at": "near k = (0.01, 1, 0.02)", "valence_spin_splitting_meV": 10, "valence_spin_splitting_coefficient_α_eV_Å": 0.28, "conduction_spin_splitting_meV": 18, "conduction_spin_splitting_coefficient_α_eV_Å": 0.47}, "structure": {"cell": {"a": 6.422, "b": 15.249, "c": 6.422}, "sites": [["Cs", "4k", 0.25, 0.25, 0.2559], ["Au", "2a", 0, 0, 0], ["Au", "2c", 0.5, 0, 0.5], ["Zr", "2b", 0, 0.5, 0], ["Te", "8l", 0.2488, 0.3949, 0.752]], "relaxed_in": "r²SCAN+rVV10", "starting_structure": "a guess, made by putting other elements into another crystal's structure, and relaxing or resizing it with learned potentials"}, "ground_state": {"method": "r²SCAN+rVV10", "program": "dft", "energy_above_hull_meV_per_atom": 0, "magnetic_order": "none"}, "notes_on_the_results": {"notes": ["Without the coupling, neither edge is a threefold level that lies clear of the other bands, so no split-off energy is given.", "Spins at the valence edge: the band's two branches lie 9.6 meV apart. The edge lies 0.041 Å⁻¹ from the zone-boundary point k = (0, 0, 0.5), where time reversal makes them meet, and 2.1 meV higher than the band there. Near that point they part by 2αk, with a linear coefficient α of 0.28 eV Å along [0 1 0] and 0.14 across it. The edge's offset is partly in a direction with less splitting, and parts the levels only as 0.017 Å⁻¹ would at the largest α. The spins point towards the point or away from it, in a radial pattern. Their component along any one axis makes up at most 70% of their squared length, with each direction of k weighted by its splitting squared. Rashba's pattern makes up 0% of the spins' squared length, with the same weights.", "Spins at the conduction edge: the band's two branches lie 18 meV apart. The edge lies 0.022 Å⁻¹ from the zone-boundary point k = (0, 1, 0), where time reversal makes them meet, and 4.8 meV lower than the band there. Near that point they part by 2αk, with a linear coefficient α of 0.47 eV Å along [1 0 0], 0.38 along [0 0 1], and next to nothing at right angles to both. The spins turn the opposite way to k as k goes round the point, in Dresselhaus's pattern. Their component along any one axis makes up at most 61% of their squared length, with each direction of k weighted by its splitting squared. Rashba's pattern makes up 0% of the spins' squared length, with the same weights."]}, "run_times": {"this_property": ["r²SCAN single point, 2 runs (9 atoms): 16 s (36 k-points) and 30 s (120 k-points) on 4 vCPUs (Intel Xeon).", "r²SCAN single point with band energies, 2 runs (9 atoms, 36 k-points): 31 s (bands at 29 k-points) and 50 s (bands at 63 k-points) on 4 vCPUs (Intel Xeon).", "r²SCAN+SOC single point with band energies (9 atoms, 36 k-points, with a search for the band edges over many further k-points): 43 s on 16 vCPUs (Intel Xeon).", "Together these used 20 vCPU-minutes."]}}